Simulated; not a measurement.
{"formula": "HfNbV4", "space_group": "F-43m", "property": "plasma frequency and Fermi velocity", "method": {"name": "r²SCAN", "program": "The DFT code and BoltzTraP2 26.3.1", "known_error": "In our tests on 28 metals, its plasma frequencies missed the measured ones by 13% in the median and were mostly too high, most of all in the magnets Fe and FeSn, at 1.7 and 2.6 times the measured."}, "notes": ["BoltzTraP2 interpolated the bands from 511 irreducible k-points. The sums over the Fermi surface are at 300 K, without spin–orbit coupling. The plasma frequency is Drude's, unscreened. All electrons are taken to have one mean free path λ, which isn't calculated. Correlations that make electrons heavier are left out.", "These are the figures of the magnetic order that is given, and can change much with that order."], "caution": "The crystal's structure or ground state is in some doubt; see the notes after the results.", "values": {"plasma_frequency_eV": 3.22, "rms_fermi_velocity_1e5_m_per_s": 2.1, "resistivity_times_mean_free_path_1e-16_ohm_m2": 11.8, "spin_polarisation_of_current_percent": -1}, "structure": {"cell": {"a": 7.208}, "sites": [["Hf", "4a", 0, 0, 0], ["Nb", "4c", 0.25, 0.25, 0.25], ["V", "16e", 0.6252, 0.6252, 0.6252]], "relaxed_in": "r²SCAN", "starting_structure": "a calculated one from the Alexandria database"}, "ground_state": {"method": "r²SCAN", "program": "dft", "energy_above_hull_meV_per_atom": 30, "magnetic_order": "ferromagnetic", "kind_of_order_is_decided_in_this_method": false}, "notes_on_the_results": {"notes": ["The mean plasma frequency is 2.26 eV for the majority spin and 2.28 eV for the minority spin, which add in squares. In these sums the two spins have 0.38 and 1.02 states per eV and atom, with root-mean-square velocities of 2.85 and 1.75 × 10⁵ m/s. With one relaxation time, the current's spin polarisation is 1%, in favour of the minority spin.", "The remaining notes are on the crystal's structure and ground state.", "The magnetic order is undecided, since the lowest states are too close to rank with confidence. DFT often gives a metal weak moments that the real one lacks, so this one's may not be real."]}, "run_times": {"this_property": ["r²SCAN single point with band energies, 2 runs (6 atoms, 1,024 k-points, spin-polarised): 22 s (bands at 35 k-points) and 27 s (bands at 84 k-points) on 4 vCPUs (AMD EPYC).", "r²SCAN single point with band energies, 5 runs (6 atoms, 1,024 k-points, spin-polarised): from 19 s (bands at 195 k-points) to 31 s (bands at 320 k-points) on 16 vCPUs (AMD EPYC), summing to 2.0 min.", "BoltzTraP2, band interpolation and Boltzmann transport, 4 runs (6 atoms): from 6 s (12 bands, 35 irreducible k-points) to 11 s (14 bands, 511 irreducible k-points) on 4 vCPUs (AMD EPYC), summing to 33 s.", "Together these used 38 vCPU-minutes."]}}